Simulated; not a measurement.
{"formula": "NiGe2", "space_group": "Cmce", "property": "surface energy and work function", "of": {"face": "(1 0 0)", "termination": "half a plane of Ge, with Ni at 1.25 Å beneath it as cut"}, "method": {"name": "r²SCAN on a slab", "program": "dft", "known_error": "In our r²SCAN tests, work functions were 0.2 eV too low on average and up to 0.7 (37 faces of 16 crystals), and five elements' mean surface energies within 21% of measurement; compounds' are untested."}, "notes": ["The slab has no spin, so any moment that Ni would take up at the face is left out.", "The surface stress is rough: in our test on one face of a metal, it went from 0.8 to 1.9 N/m with the mesh and the thickness.", "The cut leaves half of one plane on each side, and a face that ends in a whole plane can have very different values.", "The cut breaks 24.3 Ni–Ge (2.49 to 2.51 Å), 12.2 Ge–Ge (2.80 Å) and 6.1 Ni–Ni (2.50 Å) bonds per nm², for the two new faces together.", "The slab is bare and stoichiometric. A learned potential (PET-OMat) chose its cut and starting positions, from which r²SCAN relaxed it. A reconstruction may have been missed, and no other thickness was tried.", "The remaining notes are on the crystal's structure and ground state.", "A real form can lie above another if it is made at high pressure or temperature. DFT can also misrank two forms, as r²SCAN puts rutile above anatase, and hcp Co above bcc."], "values": {"surface_energy_J_per_m2": 1.23, "work_function_eV": 4.73, "tensile_surface_stress_averaged_over_directions_N_per_m": 2.4, "outer_atoms_move_out_from_slab_middle_A": {"Ge": -0.23}}, "structure": {"cell": {"a": 10.806, "b": 5.74, "c": 5.731}, "sites": [["Ni", "8d", 0.1156, 0, 0], ["Ge", "8e", 0.25, 0.2445, 0.25], ["Ge", "8f", 0, 0.1546, 0.3434]], "relaxed_in": "r²SCAN", "starting_structure": "a calculated one from the Materials Project", "slab": {"atoms": 24, "thickness_A": 10.8, "surface_cell": {"a": 5.73, "b": 5.74, "gamma": 90.0}}}, "ground_state": {"method": "r²SCAN", "program": "dft", "energy_above_hull_meV_per_atom": 89, "magnetic_order": "none"}, "notes_on_the_results": {"notes": ["Another cut of this face gives 1.3 J/m², as the mean of its two sides.", "Another cut of this face gives 1.13 J/m², as the mean of its two sides.", "The remaining notes are on the crystal's structure and ground state.", "Another structure of this formula, one built by analogy with a form of NiSi₂, in space group Fm-3m, lies 26 meV per atom below the crystal."]}, "run_times": {"this_property": ["The learned potential PET-OMat, first guess at the structure, which DFT may not use (12 atoms): 8 s on 4 vCPUs (Intel Xeon).", "The learned potential PET-OMat, screening and relaxations of candidate slabs, 4 runs (at most 112 atoms): from 56 s (1 face) to 4.8 min (14 faces) on 16 vCPUs (AMD EPYC), summing to 7.8 min.", "r²SCAN relaxation in a fixed cell, 6 runs (cell with vacuum): from 29 s (24 atoms, 49 k-points, 4 steps) to 2.1 min (48 atoms, 28 k-points, 6 steps) on 16 vCPUs (AMD EPYC), summing to 5.9 min.", "r²SCAN single point, 10 runs: from 18 s (12 atoms, 1,200 k-points) to 1.8 min (48 atoms, 50 k-points, cell with vacuum) on 16 vCPUs (AMD EPYC), summing to 8.0 min.", "Together these used 5.8 vCPU-hours.", "These runs were for 6 cuts of its faces together."]}}